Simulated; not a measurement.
{"material": "R-3c GaF₃(10-14) on I-42d SiO₂(100)", "family": "junctions of semiconductors and insulators", "design": {"substrate": "SiO2 I-42d", "film": "GaF3", "fit": 1}, "method": "One abrupt interface between two stoichiometric slabs in vacuum, at 0 K, with the film strained to the substrate. Indices are on the axes of each space group's standard setting. Each crystal was relaxed beforehand in r²SCAN+rVV10 in VASP. The learned potential PET-MAD ranked its faces and endings, and with D3 chose the arrangement, and but for magnetic metals and some other magnets set the film's thinning and inner displacements and each slab's far face, which DFT holds as they are. r²SCAN+rVV10 in our DFT code (PAW, 480 eV, dipole correction) relaxed up to 6 Å on each side of the interface, and the same atoms of each slab alone, for up to three pairs of endings. The values are those of the pair with the highest work of separation less the cost of its two cuts, which is the potential's less what the bare slabs gain in DFT. That pair's bare substrate is then looked up in a table, made once beforehand, of the slabs that this library's calculations relaxed for the same cut of that face. The lowest in the same cell and on the same k-mesh is taken, unless one on another mesh, or in a smaller cell that tiles this one, is clearly lower. Any with more paired anions is passed over. The table's slab is run as it stands, in this cell and on this k-mesh, and here it's 1.06 J/m² lower than the search's own. So the work of separation, the substrate's bare levels and the dipole are that slab's. The bare film is the search's own, and may not be its lowest. The field that carries the joined cell's band edges to the interface is still fitted with the search's own slab. Band edges are those of the unstrained bulk crystals in HSE06, plus any spin–orbit shift, lined up by the atoms' potentials in each slab's middle, and followed to the interface along any field there. The spin–orbit shifts of GaF₃ are from r²SCAN in VASP.", "check_against_measurements": {"summary": "The valence offsets were compared with published measurements on 103 pairs, whatever face was measured, and the conduction offsets on 40, many of them derived from measured gaps. They were 0.91 and 0.93 eV off (root mean square). Half of the valence offsets were within 0.38 eV, but 19 missed by over 1 eV, and the worst by 3.9 eV. Sorted afterwards, those with a face that is said to be made neutral by a partly filled plane, or with a warning of a field, did no better than predicting no change, and those with a gap of over 6 eV were about 1.2 eV off. The work and the dipole are unchecked. About a fifth of the library was added after this comparison: most of its magnets, ordered alloys and semimetals, every crystal of over 24 atoms, and those with Pr, Nd or a noble gas.", "properties": {"valence offset": {"bar": "missed, with a mean error in a change of 0.92 eV, against a bar of 0.35 and 1.76 for predicting no change", "least_change_taken_as_resolved": "0.95 eV"}, "conduction offset": {"bar": "missed, with a mean error in a change of 0.70 eV, against a bar of 0.35 and 1.42 for predicting no change", "least_change_taken_as_resolved": "0.95 eV"}}}, "known_limit": "Our DFT code often warns that a k-mesh, which is shifted off Γ, lacks the crystal's symmetry. For 107 bulk crystals with that warning, the HSE06 gaps were within 0.1 eV of VASP's. Its effect on the slabs is untested.", "warnings": ["Nothing tests how far the two crystals would react in time, or whether this interface could be grown. Other faces, endings or oxygen contents can give very different values."], "caution": "Some of these results are doubtful; see the notes after them.", "substrate": {"formula": "SiO2", "space_group": "I-42d", "lattice_lengths_A": [4.886, 4.886, 7.298], "face": "(100)", "cells_in_the_ending": 1, "outer_planes_before_relaxing": "O, O at 0.7 Å, Si₂ at 1.2 Å, O at 1.7 Å (the cut goes through a plane of O₂, and leaves it partly filled, with O)", "on_the_relaxed_bare_face": "each element's outermost atom lies at a depth of 0.0 Å for O and 1.2 Å for Si", "hse06_gap_eV": 7.83, "r2scan_rvv10_gap_without_spin_orbit_coupling_eV": 6.53, "spin_orbit_coupling_included": false, "bare_ionisation_energy_eV": 9.83, "bare_electron_affinity_eV": 2.0}, "film": {"formula": "GaF3", "space_group": "R-3c", "lattice_lengths_A": [4.829, 4.829, 13.186], "face": "(10-14)", "cells_in_the_ending": 1, "outer_planes_before_relaxing": "F₂, Ga₂F₂ at 0.9 Å, F₂ at 1.9 Å, F₂ at 2.6 Å", "on_the_relaxed_bare_face": "each element's outermost atom lies at a depth of 0.0 Å for F and 1.6 Å for Ga", "note": "The lattice lengths are the unstrained crystal's, and the bare levels the strained film's.", "hse06_gap_eV": 7.76, "r2scan_rvv10_gap_without_spin_orbit_coupling_eV": 6.19, "spin_orbit_coupling_included": true, "bare_ionisation_energy_eV": 13.68, "bare_electron_affinity_eV": 5.92}, "fit": "1 cell of GaF₃(10-14) on 1 of SiO₂(100), with [1-210] along [010], in 35.7 Å² and 104 atoms; the film is strained by +2.8% and +1.2% in the plane and −0.4% along its normal", "values": {"valence_offset_eV": -2.07, "conduction_offset_eV": -2.14, "work_of_separation_J_per_m2": 1.53, "shortest_distance_across_A": 1.62, "interface_dipole_eV": 1.79, "alignment": "staggered (type II), with the lower conduction edge in GaF₃ and the higher valence edge in SiO₂"}, "standard_errors": {}, "definitions": {"valence_offset_eV": "The film's valence edge less the substrate's.", "conduction_offset_eV": "The film's conduction edge less the substrate's.", "work_of_separation_J_per_m2": "The energy to part the interface into two relaxed slabs, with the film still strained.", "shortest_distance_across_A": "The shortest distance between an atom of the substrate and one of the film.", "interface_dipole_eV": "How far joining raises the film's levels against the substrate's, from where a common vacuum level puts them."}, "search": ["the learned potential PET-MAD, with D3's dispersion, relaxed 32 placings, and has a work of separation of 2.55 J/m² for this one, against its own bare slabs", "SiO₂ ends, before relaxing and in one cell of its face, in O, O at 0.7 Å, Si₂ at 1.2 Å, O at 1.7 Å (the cut goes through a plane of O₂, and leaves it partly filled, with O)", "GaF₃ ends, before relaxing and in one cell of its face, in F₂, Ga₂F₂ at 0.9 Å, F₂ at 1.9 Å, F₂ at 2.6 Å"], "other_endings": [], "bonding": "shortest distance across 1.62 Å (F–Si, the film's atom first); contacts within 1.17 times their covalent radii and 0.7 Å of both atoms' shortest: F–Si 2.8 per nm² at 1.62 Å, Ga–O 2.8 per nm² at 1.77 Å", "structure": {"cell_A": [[4.886, 0.0, 0.0], [0.0, 7.298, 0.0], [0.0, 0.0, 51.2]], "symbols": "O O Si Si O O O O Si Si O O O O Si Si O O O O Si Si O O O O Si Si O O O O Si Si O O O O Si Si O O O O Si Si O O F F Ga Ga F F F F F F Ga Ga F F F F F F Ga Ga F F F F F F Ga Ga F F F F F F Ga Ga F F F F F F Ga Ga F F F F F F Ga Ga F F F F", "substrate_atoms": 48, "positions_from_the_learned_potential_A": [[4.09, 0.76, 6.51], [1.07, 2.74, 7.18], [4.72, 1.63, 7.56], [2.17, 3.28, 8.14], [3.63, 2.75, 8.29], [1.86, 4.59, 8.96], [0.54, 1.02, 8.94], [3.74, 6.36, 9.62], [2.49, 5.53, 10.17], [0.04, 0.05, 10.13], [1.29, 6.47, 10.66], [4.36, 0.91, 11.37], [2.97, 4.55, 11.36], [1.22, 2.74, 12.07], [4.89, 1.82, 12.59], [2.44, 3.65, 12.59], [3.66, 2.74, 13.12], [1.92, 4.56, 13.82], [0.53, 0.91, 13.82], [3.66, 6.39, 14.51], [2.44, 5.47, 15.04], [0.0, 0.0, 15.04], [1.22, 6.39, 15.56], [4.36, 0.91, 16.26], [2.97, 4.56, 16.26], [1.22, 2.74, 16.95], [4.89, 1.82, 17.48], [2.44, 3.65, 17.48], [3.66, 2.74, 18.01], [1.92, 4.56, 18.7], [0.53, 0.91, 18.7], [3.66, 6.39, 19.4], [2.44, 5.47, 19.92], [0.0, 0.0, 19.92], [1.22, 6.38, 20.44], [4.38, 0.9, 21.16], [2.97, 4.55, 21.13], [1.26, 2.69, 21.85], [0.01, 1.82, 22.38], [2.46, 3.65, 22.37], [3.7, 2.76, 22.89], [1.91, 4.57, 23.56], [0.49, 0.91, 23.63], [3.45, 6.56, 24.3], [2.36, 5.47, 24.83], [4.8, 7.27, 24.79], [1.02, 6.25, 25.32], [2.99, 4.56, 25.97], [3.88, 6.72, 44.69], [2.26, 3.0, 44.6], [3.1, 3.28, 43.12], [3.16, 6.95, 43.14], [3.71, 1.47, 43.0], [2.6, 5.12, 43.01], [1.56, 0.12, 42.31], [4.71, 3.77, 42.3], [2.19, 2.96, 41.52], [4.08, 6.61, 41.55], [0.71, 7.16, 40.61], [0.67, 3.52, 40.6], [1.25, 5.33, 40.59], [0.13, 1.68, 40.58], [4.0, 4.03, 39.69], [2.26, 0.38, 39.7], [4.68, 6.86, 38.98], [1.58, 3.24, 38.97], [3.13, 3.76, 38.03], [3.13, 0.11, 38.04], [3.72, 1.93, 38.04], [2.56, 5.58, 38.04], [1.57, 0.64, 37.11], [4.68, 4.3, 37.1], [2.24, 3.49, 36.4], [4.02, 7.16, 36.39], [0.69, 0.38, 35.46], [0.69, 4.03, 35.46], [1.28, 5.86, 35.46], [0.11, 2.21, 35.46], [4.01, 4.57, 34.53], [2.24, 0.93, 34.52], [4.68, 0.11, 33.82], [1.58, 3.78, 33.81], [3.13, 4.31, 32.88], [3.13, 0.66, 32.88], [3.72, 2.48, 32.89], [2.56, 6.13, 32.88], [1.59, 1.17, 31.95], [4.67, 4.85, 31.93], [2.26, 4.04, 31.21], [4.04, 0.37, 31.25], [0.7, 0.89, 30.31], [0.69, 4.54, 30.31], [1.26, 6.35, 30.28], [0.14, 2.73, 30.34], [4.07, 5.09, 29.28], [2.26, 1.4, 29.4], [4.72, 0.63, 28.65], [1.52, 4.26, 28.62], [3.09, 4.67, 27.74], [3.16, 1.16, 27.76], [3.85, 2.94, 27.9], [2.78, 6.58, 27.68], [1.9, 1.61, 26.62], [4.37, 0.9, 26.04]], "relaxed_positions_A": [[4.09, 0.76, 6.51], [1.07, 2.74, 7.18], [4.72, 1.63, 7.56], [2.17, 3.28, 8.14], [3.63, 2.75, 8.29], [1.86, 4.59, 8.96], [0.54, 1.02, 8.94], [3.74, 6.36, 9.62], [2.49, 5.53, 10.17], [0.04, 0.05, 10.13], [1.29, 6.47, 10.66], [4.36, 0.91, 11.37], [2.97, 4.55, 11.36], [1.22, 2.74, 12.07], [4.89, 1.82, 12.59], [2.44, 3.65, 12.59], [3.66, 2.74, 13.12], [1.92, 4.56, 13.82], [0.53, 0.91, 13.82], [3.66, 6.39, 14.51], [2.44, 5.47, 15.04], [0.0, 0.0, 15.04], [1.22, 6.39, 15.56], [4.36, 0.91, 16.26], [2.97, 4.56, 16.26], [1.22, 2.74, 16.95], [4.89, 1.82, 17.48], [2.44, 3.65, 17.48], [3.66, 2.74, 18.01], [1.92, 4.56, 18.7], [0.53, 0.91, 18.7], [3.66, 6.39, 19.4], [2.44, 5.47, 19.92], [0.0, 0.0, 19.92], [1.22, 6.38, 20.45], [4.36, 0.9, 21.16], [2.97, 4.55, 21.13], [1.27, 2.68, 21.84], [0.01, 1.82, 22.37], [2.46, 3.64, 22.36], [3.7, 2.76, 22.89], [1.9, 4.56, 23.55], [0.49, 0.91, 23.63], [3.43, 6.57, 24.29], [2.34, 5.46, 24.81], [4.79, 7.26, 24.77], [1.0, 6.23, 25.31], [2.99, 4.57, 25.96], [3.89, 6.73, 44.67], [2.27, 3.01, 44.58], [3.11, 3.29, 43.09], [3.17, 6.95, 43.12], [3.72, 1.48, 42.97], [2.61, 5.12, 42.99], [1.57, 0.13, 42.28], [4.72, 3.77, 42.28], [2.2, 2.96, 41.49], [4.09, 6.61, 41.52], [0.72, 7.17, 40.58], [0.68, 3.52, 40.58], [1.26, 5.34, 40.57], [0.14, 1.69, 40.56], [4.01, 4.04, 39.66], [2.28, 0.39, 39.67], [4.69, 6.87, 38.95], [1.59, 3.24, 38.94], [3.15, 3.77, 38.01], [3.14, 0.12, 38.02], [3.73, 1.94, 38.02], [2.57, 5.59, 38.01], [1.58, 0.65, 37.09], [4.7, 4.31, 37.07], [2.25, 3.49, 36.37], [4.03, 7.16, 36.37], [0.7, 0.39, 35.43], [0.7, 4.04, 35.44], [1.29, 5.86, 35.44], [0.13, 2.21, 35.44], [4.02, 4.57, 34.51], [2.25, 0.93, 34.5], [4.69, 0.12, 33.8], [1.59, 3.79, 33.79], [3.15, 4.31, 32.85], [3.14, 0.66, 32.86], [3.73, 2.49, 32.86], [2.57, 6.14, 32.86], [1.59, 1.17, 31.93], [4.68, 4.85, 31.91], [2.26, 4.04, 31.21], [4.05, 0.37, 31.23], [0.71, 0.89, 30.29], [0.7, 4.54, 30.29], [1.27, 6.35, 30.27], [0.15, 2.73, 30.33], [4.07, 5.08, 29.27], [2.27, 1.4, 29.4], [4.73, 0.63, 28.65], [1.53, 4.25, 28.61], [3.1, 4.67, 27.72], [3.17, 1.16, 27.74], [3.85, 2.94, 27.88], [2.78, 6.58, 27.69], [1.89, 1.62, 26.63], [4.36, 0.88, 26.04]], "largest_force_eV_per_A": 0.041}, "notes_on_the_results": {"warnings": ["Alone, the slab of SiO₂ has states deep in its gap, as a face that isn't fully reconstructed does. Its bare levels, the dipole and the work may therefore be far from a real surface's, and so may the line-up where the crystals hardly bond.", "The joined cell has rearranged, moving an atom of F in GaF₃ by 2.9 Å, and another search could end elsewhere.", "Alone, the slab of SiO₂ has rearranged, moving an atom of O by 2.2 Å. Its bare levels are that slab's, and the work is measured against it.", "The calculated cell of GaF₃ differs in shape from its measured one by over 5%, so the fit and the strains may not be the real crystal's.", "The method joins the film to the table's slab again only where under 0.5 J/m² of work is left, so this joined cell is the search's own, and may not be the lowest. A lower one would have a higher work, and could have another line-up and dipole.", "The comparison with measurements had each search's own bare slabs and joined cell, so it doesn't test a work that is found this way."]}, "run_times": ["structure search with the learned potential PET-MAD and D3 (104 atoms): 487 s on 16 vCPUs (AMD EPYC).", "r²SCAN+rVV10 potentials and edges of a bulk crystal in our DFT code, 2 runs (6 to 8 atoms): 6 to 7 s each on 16 vCPUs (AMD EPYC).", "HSE06 band edges of a bulk crystal in our DFT code, 2 runs (6 to 8 atoms): 8 to 15 s each on 16 vCPUs (AMD EPYC, Intel Xeon).", "r²SCAN+rVV10 relaxation of a slab in our DFT code, 3 runs (48 to 104 atoms): 57 to 262 s each on 16 vCPUs (Intel Xeon).", "r²SCAN+rVV10 single point of a slab in our DFT code, 3 runs (48 to 104 atoms): 27 to 127 s each on 16 vCPUs (Intel Xeon).", "r²SCAN+rVV10 single point of the table's slab in our DFT code (48 atoms): 32 s on 16 vCPUs (AMD EPYC).", "HSE06 band edges of SiO₂, at listed points and over the zone, in our DFT code (6 atoms): 9 s on 16 vCPUs (AMD EPYC).", "HSE06 band edges of GaF₃, at listed points and over the zone, in our DFT code (8 atoms): 14 s on 16 vCPUs (AMD EPYC)."]}